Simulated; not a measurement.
{"formula": "K2HgTeSe", "space_group": "P2_1/m", "property": "relaxed structure and formation energy", "method": {"name": "r²SCAN+rVV10", "program": "dft"}, "notes": ["A learned potential took the relaxation's first steps, and DFT finished it. No distortion of lower symmetry was looked for, except any that an order of spins or orbitals brings, so the crystal may be unstable against one.", "The values with spin–orbit coupling rest on a further run, with no atom moved. All the others leave it out.", "The hull is built from a list of measured and predicted phases of these elements, in the same method. Most of those were relaxed by a learned potential and then loosely by DFT, which in a few left the potential's cell as it was.", "A label such as K1 counts that element's sites, in the structure's order.", "Our list of phases has no other structure of this formula, so none was compared.", "Without spin–orbit coupling, a narrow gap in r²SCAN+rVV10 of a compound of Sb, Te, Hg or Tl can be too wide as well as too narrow."], "caution": "Some of these results are doubtful; see the notes after them.", "values": {"formation_energy_eV_per_atom": -0.92, "energy_above_hull_meV_per_atom": 21, "cohesive_energy_eV_per_atom": 2.48, "band_gap_eV": 1.05, "gap_is_direct": false, "least_direct_gap_eV": 1.2, "density_g_per_cm3": 4.63, "volume_Å3_per_atom": 34.8, "magnetic_order": "none", "formation_energy_with_spin_orbit_eV_per_atom": -0.925, "band_gap_with_spin_orbit_eV": 0.97, "least_direct_gap_with_spin_orbit_eV": 1.13, "dimensions_of_bonding": 3, "is_polar": false, "nearest_neighbours_Å": {"Hg–Se": 2.55, "Hg–Te": 2.85, "K–Se": 3.21}, "neighbours": {"K1": "2 Se at 3.22 Å, 2 Hg at 3.50 Å and 3 Te (1 at 3.53 and 2 at 3.59 Å) [1 more Te at 4.10 Å]", "K2": "3 Se (2 at 3.21 and 1 at 3.31 Å), 1 Hg at 3.44 Å and 2 Te at 3.89 Å", "Hg": "1 Se at 2.55 Å, 3 Te (2 at 2.85 and 1 at 3.43 Å) and 3 K (1 at 3.44 and 2 at 3.50 Å) [HgSeTe₃, with angles of 96, 102, 110 and 122°]", "Te": "3 Hg (2 at 2.85 and 1 at 3.43 Å, the nearest two 110° apart) and 5 K (1 at 3.53, 2 at 3.59 and 2 at 3.89 Å)", "Se": "1 Hg at 2.55 Å and 5 K (2 at 3.21, 2 at 3.22 and 1 at 3.31 Å)"}, "lowest_mixture_of_other_formulas": [{"formula": "K2HgSe2", "space_group": "Pbam", "share_of_atoms": 0.5, "formation_energy_eV_per_atom": -0.997, "structure_is_from": "our own calculations"}, {"formula": "K2HgTe2", "space_group": "Ibam", "share_of_atoms": 0.5, "formation_energy_eV_per_atom": -0.884, "structure_is_by_analogy": true}], "energy_above_that_mixture_meV_per_atom": 21}, "structure": {"cell": {"a": 7.61, "b": 4.69, "c": 9.847, "beta": 98.06}, "sites": [["K", "2e", 0.1518, 0.25, 0.3553], ["K", "2e", 0.2329, 0.25, 0.9232], ["Hg", "2e", 0.5169, 0.25, 0.6807], ["Te", "2e", 0.6938, 0.25, 0.3788], ["Se", "2e", 0.7943, 0.25, 0.8588]], "relaxed_in": "r²SCAN+rVV10", "before_relaxation": {"source": "a calculated one from the Alexandria database", "space_group": "P2_1/m", "cell": {"a": 8.519, "b": 4.612, "c": 10.419, "beta": 107.41}, "sites": [["K", "2e", 0.1793, 0.25, 0.3942], ["K", "2e", 0.2029, 0.25, 0.9616], ["Hg", "2e", 0.4909, 0.25, 0.7417], ["Te", "2e", 0.7174, 0.25, 0.3039], ["Se", "2e", 0.8047, 0.25, 0.819]]}}, "notes_on_the_results": {"notes": ["The crystal's relaxation moved far from the starting structure.", "Through its 3 Te and 1 Se, Hg shares edges with 2 Hg, and corners with 2 Hg (Hg–Te–Hg 110°). That count leaves out K.", "The formation energy is relative to bcc K, solid Hg, trigonal Te and trigonal Se.", "No moments survive from a start with parallel spins.", "The band gap is indirect, from Γ to the zone-boundary point k = (0.5, 0, 0). The least direct gap lies at Γ. Here k is in the reciprocal axes of the conventional cell."], "on_the_method": {"known_error": "On compounds with a large volume per atom in our tests, it missed measured formation enthalpies by 0.06 eV per atom and volumes by 1.7% on average. Its competing phases and elements may have used any of our builds. Put on one zero, their energies agreed within 0.13 meV per atom in nine of ten, but about one magnetic run in fifty ended in another state."}}, "run_times": {"relaxation_and_ground_state": ["The learned potential PET-MAD, first guess at the structure, which DFT may not use (10 atoms): 15 s on 4 vCPUs (AMD EPYC).", "r²SCAN+rVV10 single point, 2 runs (10 atoms): 12 s (18 k-points) and 31 s (30 k-points, spin-polarised) on 4 vCPUs (Intel Xeon).", "r²SCAN+rVV10 single point (10 atoms, 120 k-points): 12 s on 16 vCPUs (Intel Xeon).", "r²SCAN+rVV10 relaxation, 2 runs (10 atoms): 10 s (24 k-points, 7 steps) and 30 s (30 k-points, 20 steps) on 16 vCPUs (Intel Xeon).", "r²SCAN+rVV10 single point with band energies, 2 runs (10 atoms, 24 k-points): 12 s (bands at 39 k-points) and 22 s (bands at 88 k-points) on 16 vCPUs (Intel Xeon).", "r²SCAN+rVV10+SOC single point with band energies (10 atoms, 18 k-points, bands at 11 k-points): 13 s on 16 vCPUs (Intel Xeon).", "Together these used 30 vCPU-minutes."]}}